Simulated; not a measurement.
{"series": "Crystals of M2(C10H22N2O2)(iPr)4 (C10H22N2O2 is CC(C)(C)N([O-])CCN([O-])C(C)(C)C; iPr is C[CH-]C)", "what_changes": "the metal M, or the crystal's form", "about": "These values are gathered from the members' own records, and the series may have further members that aren't given here. A pair of members is compared in the methods that have both. The methods disagree on it if two put it in opposite orders, each by more than any stated margin, and it's otherwise too close to tell if one is within that margin. Signs are counted likewise. A percentage is null where the mean size is within the margin. Agreement between methods doesn't show that they're right.", "quantities": [{"quantity": "the static energy of sublimation, in kJ/mol", "methods_and_checks": ["Plane-wave PAW DFT in VASP 6.6.1, at 520 eV, without spin–orbit coupling. rev-vdW-DF2 relaxed the crystal, with its cell and in its starting symmetry unless a mode at Γ proved clearly unstable, and the free molecule. r²SCAN-D4, r²SCAN+rVV10 and, in all but the dearest crystals, PBE0-D4 are single points on those structures. The compound is taken to stay this crystal and to evaporate whole: melting, other crystal forms, the loss of a ligand and decomposition weren't calculated, so a value doesn't show that it can be sublimed. In a check against measurements, rev-vdW-DF2 met our marks for enthalpies and temperatures, but missed our mark for changes between like compounds. They're mostly halides, carbonyls, cyclopentadienyls and β-diketonates, with no amide or alkoxide. Some vibrations, single points and gases' shapes were redone after its first scores. On 69 measured crystals the enthalpy's mean error was 13% in rev-vdW-DF2, 13% in r²SCAN-D4, 19% in r²SCAN+rVV10 and 11% in PBE0-D4, with biases of +8%, +3%, +17% and +3%. Part of that is the measurements', as two of one compound differ by 13% on average, in the 39 that have several. In rev-vdW-DF2 the change between 92 like pairs was off by 14 kJ/mol (81% of its mean size), with the right sign in 40 of the 53 changes of 10 kJ/mol or more. On 29, the kelvins at which a measured pressure is reached were off by 8%, 12%, 8% and 12%, in that order of methods, and the pressures by a mean 1.0, 1.6, 1.0 and 1.7 powers of ten. For the 16 metal-organics, hypothetical packings included, log10 of the calculated pressure over the measured one averaged +1.2, +1.9, +0.1 and +2.4, and 9 M(acac)3's entropies of sublimation were 12 to 20% too high, which r²SCAN+rVV10's high enthalpies offset. Hypothetical packings were off by 24% in 25 enthalpies and 15% in 6 temperatures, in rev-vdW-DF2. The worst temperature, ZrBr4's, was off by -44%."], "members": [{"member": "Ga2(C10H22N2O2)(iPr)4 in P2_1/c, COD 7003670", "rev-vdW-DF2": 144.4, "r²SCAN-D4": 128.3, "r²SCAN+rVV10": 148.6, "PBE0-D4": 120.1}, {"member": "In2(C10H22N2O2)(iPr)4 in P2_1/c, hypothetical, packed as its analogue in COD 7003670", "note": "In is larger than Ga, and has few and small ligands here, so the real compound may well form bridges, and be far less volatile.", "rev-vdW-DF2": 143.9, "r²SCAN-D4": 125.1, "r²SCAN+rVV10": 147.1, "PBE0-D4": 118.7}], "agreement": {"margin": 2.0, "all methods": {"on_each_member's_sign": {"agree": 2, "disagree": 0}, "on_each_pair's_order": {"agree": 0, "disagree": 0, "too_close_to_tell": 1}}, "r²SCAN-D4 against rev-vdW-DF2": {"on_each_member's_sign": {"agree": 2, "disagree": 0}, "on_each_pair's_order": {"agree": 0, "disagree": 0, "too_close_to_tell": 1}, "mean_difference": -17.5, "mean_absolute_difference_as_percent_of_the_mean_size": 12.1, "mean_absolute_difference_in_changes_between_members_as_percent_of_their_mean_size": null}, "r²SCAN+rVV10 against rev-vdW-DF2": {"on_each_member's_sign": {"agree": 2, "disagree": 0}, "on_each_pair's_order": {"agree": 0, "disagree": 0, "too_close_to_tell": 1}, "mean_difference": 3.7, "mean_absolute_difference_as_percent_of_the_mean_size": 2.6, "mean_absolute_difference_in_changes_between_members_as_percent_of_their_mean_size": null}, "PBE0-D4 against rev-vdW-DF2": {"on_each_member's_sign": {"agree": 2, "disagree": 0}, "on_each_pair's_order": {"agree": 0, "disagree": 0, "too_close_to_tell": 1}, "mean_difference": -24.8, "mean_absolute_difference_as_percent_of_the_mean_size": 17.2, "mean_absolute_difference_in_changes_between_members_as_percent_of_their_mean_size": null}}}]}